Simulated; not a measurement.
{"formula": "Al", "space_group": "I4/mmm", "property": "relaxed structure and formation energy", "method": {"name": "r²SCAN", "program": "dft", "known_error": "On elements in our tests, it missed measured volumes by 1.5% on average. Its competing phases and elements may have used any of our builds. Put on one zero, their energies agreed within 0.13 meV per atom in nine of ten, but about one magnetic run in fifty ended in another state."}, "notes": ["A learned potential took the relaxation's first steps, and DFT finished it. No distortion of lower symmetry was looked for, except any that an order of spins or orbitals brings, so the crystal may be unstable against one.", "The hull is built from a list of measured and predicted phases of these elements, in the same method. Most of those were relaxed by a learned potential and then loosely by DFT, which in a few left the potential's cell as it was.", "The states at the Fermi level are averaged over about 0.1 eV.", "The formation energy is relative to fcc Al."], "caution": "Some of these results are doubtful; see the notes after them.", "values": {"formation_energy_eV_per_atom": 0.094, "energy_above_hull_meV_per_atom": 94, "cohesive_energy_eV_per_atom": 3.5, "band_gap_eV": 0.0, "states_at_fermi_level_per_eV_per_atom": 0.4, "unenhanced_sommerfeld_coefficient_mJ_per_K2_per_mol_of_atoms": 0.94, "density_g_per_cm3": 2.74, "volume_Å3_per_atom": 16.35, "magnetic_order": "none", "dimensions_of_bonding": 3, "is_polar": false, "nearest_neighbours_Å": {"Al–Al": 2.79}, "neighbours": {"Al": "10 Al (8 at 2.79 and 2 at 2.80 Å)"}}, "measured": ["Measured on Al (phase not stated): Sommerfeld coefficient 1.35 mJ/(K²·mol of atoms) (low temperature, low-temperature heat capacity).", "Measured on Al (phase not stated): Sommerfeld coefficient 1.35 mJ/(K²·mol of atoms) (normal state in 300 Oe field, low-temperature specific heat).", "Measured on Al (fcc, Fm-3m): Sommerfeld coefficient 1.36 mJ/(K²·mol of atoms).", "Measured on Al (Fm-3m): band gap 0 eV (a metal, no gap).", "Measured on Al (phase not stated): band gap 0 eV (a metal, no gap).", "Measured on Al (fcc, Fm-3m): cohesive energy 3.36 eV per atom.", "Measured on Al (Fm-3m): cohesive energy 3.39 eV per atom (sublimation energy).", "Measured on Al (phase not stated): density 2.7 g/cm³ (293 K, cubic).", "Measured on Al (Fm-3m): density 2.699 g/cm³ (nominal density).", "Measured on Al (phase not stated): density 2.7 g/cm³ (4.2 K, 99.7% purity).", "Measured on Al (Fm-3m): volume 16.41 Å³/atom (diffraction).", "Measured on Al (Fm-3m): volume 16.60 Å³/atom (diffraction)."], "structure": {"cell": {"a": 3.417, "c": 2.801}, "sites": [["Al", "2a", 0, 0, 0]], "relaxed_in": "r²SCAN", "before_relaxation": {"source": "a calculated one from the Alexandria database", "space_group": "I4/mmm", "cell": {"a": 3.479, "c": 2.806}, "sites": [["Al", "2a", 0, 0, 0]]}}, "notes_on_the_results": {"notes": ["In a separate calculation of its elastic constants at 0 K, a strain lowered the structure's energy, so it came out mechanically unstable. These values are for it undistorted.", "Another structure of this formula, a measured one (COD 9012002) in space group Fm-3m, lies 93 meV per atom below the crystal. That structure has a formation energy of 0.001 eV per atom and 15.9 Å³ per atom, and is listed with 1 atom in its primitive cell. On its own mesh of k-points, that structure's gap is zero in r²SCAN.", "No moments survive from a start with parallel spins."]}, "run_times": {"relaxation_and_ground_state": ["The learned potential PET-MAD, first guess at the structure, which DFT may not use (1 atom): 14 s on 4 vCPUs (AMD EPYC).", "r²SCAN single point (1 atom, 8×8×8 k-mesh, spin-polarised): 4 s on 4 vCPUs (Intel Xeon).", "r²SCAN relaxation, 2 runs (1 atom): 17 s (5,324 k-points, 11 steps) and 36 s (24×24×24 k-mesh, 13 steps) on 4 vCPUs (Intel Xeon).", "r²SCAN single point with band energies (1 atom, 14×14×14 k-mesh, bands at 956 k-points): 8 s on 4 vCPUs (Intel Xeon).", "Together these used 5.3 vCPU-minutes."]}}